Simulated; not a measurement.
{"formula": "CdInSbTe", "space_group": "R3m", "property": "lattice thermal conductivity", "of": {"temperature_K": 300}, "method": {"name": "the phonons' Boltzmann equation with three-phonon, four-phonon and isotope scattering, and wave-like tunnelling between branches, on forces from r²SCAN+rVV10", "program": "The DFT code, phono3py 4.13 and FourPhonon 1.3, with our own scripts for the force constants", "known_error": "In our test of r²SCAN near 300 K on 44 crystals that are bonded in three dimensions, it lay typically 13% above single crystals' measured values and 50% above polycrystals', and one in ten was off by a factor of 2."}, "notes": ["The crystal is taken as perfectly ordered, and any mixing of its elements on one kind of site, as in a solid solution, would usually lower the conductivity, and greatly if their masses differ widely.", "The conductivity is a mean over directions, for the perfect lattice as it is at 0 K, whether or not that survives to this temperature.", "The force constants were fitted to the forces in 150 randomly displaced supercells, with Born charges found by perturbation theory with r²SCAN.", "The strongest bonds set the cubic forces' share, which says little of a loosely held atom.", "The carriers' medians are weighted by the heat that each mode carries, and that of the free path needn't be the product of the other two. These medians follow whichever modes still carry the heat, so more scattering can raise them.", "Branches are counted from the lowest at each wavevector.", "The phonons' mesh has 3,249 wavevectors, and a listed mode's share of the heat is that of all its equivalent wavevectors together. The modes nearest Γ also stand for the longer waves that the mesh misses, so their shares, and those of the lowest frequencies, depend on the mesh. The four-phonon rates are sampled at random, so the lifetime and share of a mode that is scattered mostly that way can be far off.", "Tunnelling between branches is in the conductivity, and is left out of the shares of the heat and of the medians.", "The grains' walls are taken to scatter every phonon. The values by axis within one grain have the bulk crystal's tunnelling.", "Wavevectors q are in the reciprocal axes of the conventional cell.", "The values leave out spin–orbit coupling.", "The remaining notes are on the crystal's structure and ground state.", "The ground state's two gaps alone don't show whether spin–orbit coupling has inverted the bands.", "Without spin–orbit coupling, a narrow gap in r²SCAN+rVV10 of a compound of Sb, Te, Hg or Tl can be too wide as well as too narrow.", "With spin–orbit coupling a gap in r²SCAN+rVV10 is usually too narrow, unless the bands are inverted, so it needn't be nearer the real one than the gap without."], "values": {"conductivity_W_per_m_K": 5.3, "conductivity_by_axis_W_per_m_K": {"a": 5.4, "b": 5.4, "c": 5.2}, "isotopically_pure_conductivity_W_per_m_K": 5.4, "conductivity_in_100_nm_grains_W_per_m_K": 2.7, "conductivity_by_axis_within_one_100_nm_grain_W_per_m_K": {"a": 2.9, "b": 2.9, "c": 2.4}, "frequency_below_which_heat_is_carried_in_100_nm_grains_cm-1": {"50%": 39, "90%": 85}, "percent_of_heat_by_the_lowest_three_branches_in_100_nm_grains": 54, "lattice_thermal_diffusivity_mm2_per_s": 4.6, "isochoric_heat_capacity_MJ_per_m3_K": 1.16, "heat_carriers": {"median_free_path_nm": 110, "median_speed_km_per_s": 1.7, "median_lifetime_ps": 55, "percent_of_heat_capacity_that_carries_half_the_heat": 1.1}, "frequency_below_which_heat_is_carried_cm-1": {"50%": 27, "90%": 59}, "percent_of_heat_by_frequency_cm-1": {"0 to 10": 11, "10 to 20": 23, "20 to 30": 19, "30 to 40": 16, "40 to 50": 14, "50 to 60": 7, "60 to 70": 2, "70 to 80": 1, "80 to 90": 2, "over 90": 5}, "percent_of_heat_by_branch": {"1": 24, "2": 27, "3": 18, "4": 9, "5": 18, "6": 3, "7 to 12": 1}, "modes_that_carry_the_most_heat": [{"branch": 2, "at": "q = (1/19, 0, 0)", "equivalent_wavevectors": 6, "frequency_cm-1": 8, "speed_km_per_s": 1.8, "lifetime_ps": 830, "percent_of_heat": 4.9}, {"branch": 3, "at": "q = (1/19, 0, 0)", "equivalent_wavevectors": 6, "frequency_cm-1": 16, "speed_km_per_s": 3.5, "lifetime_ps": 190, "percent_of_heat": 4.1}, {"branch": 1, "at": "q = (1/19, 0, 0)", "equivalent_wavevectors": 6, "frequency_cm-1": 7, "speed_km_per_s": 1.7, "lifetime_ps": 510, "percent_of_heat": 2.7}, {"branch": 1, "at": "q = (1/19, 0, 1/3)", "equivalent_wavevectors": 6, "frequency_cm-1": 12, "speed_km_per_s": 1.8, "lifetime_ps": 320, "percent_of_heat": 1.8}, {"branch": 2, "at": "q = (1/19, 0, 1/3)", "equivalent_wavevectors": 6, "frequency_cm-1": 13, "speed_km_per_s": 1.8, "lifetime_ps": 310, "percent_of_heat": 1.8}, {"branch": 1, "at": "q = (1/19, 1/19, 1/3)", "equivalent_wavevectors": 12, "frequency_cm-1": 15, "speed_km_per_s": 1.9, "lifetime_ps": 180, "percent_of_heat": 1.7}, {"branch": 3, "at": "q = (1/19, 0, 1/3)", "equivalent_wavevectors": 6, "frequency_cm-1": 21, "speed_km_per_s": 3.2, "lifetime_ps": 93, "percent_of_heat": 1.7}, {"branch": 2, "at": "q = (1/19, 1/19, 1/3)", "equivalent_wavevectors": 12, "frequency_cm-1": 16, "speed_km_per_s": 1.8, "lifetime_ps": 170, "percent_of_heat": 1.6}], "heat_capacity_weighted_anharmonic_linewidth_percent_of_frequency": 1.9, "cubic_forces_at_classical_thermal_displacements_percent_of_harmonic": 21, "four_phonon_percent_of_heat_carrying_phonons_scattering": 26, "tunnelling_percent_of_conductivity": 1}, "structure": {"cell": {"a": 4.605, "c": 22.666}, "sites": [["Cd", "3a", 0, 0, 0], ["In", "3a", 0, 0, 0.4961], ["Sb", "3a", 0, 0, 0.123], ["Te", "3a", 0, 0, 0.6217]], "relaxed_in": "r²SCAN+rVV10", "starting_structure": "a calculated one, made by putting other elements into a structure from the Materials Project or the Crystallography Open Database and relaxing it with the learned potential PET-OMat"}, "ground_state": {"method": "r²SCAN+rVV10", "program": "dft", "energy_above_hull_meV_per_atom": 17, "magnetic_order": "none"}, "notes_on_the_results": {"notes": ["The conductivity would be 41% higher without four-phonon scattering, and 2% lower in the relaxation-time approximation.", "Our own correction for the longest sound waves, which phono3py's mesh samples poorly, gives 10% of the conductivity.", "By the fitted force constants, the lowest optical mode at Γ is 28 cm⁻¹, moving the atoms mostly perpendicular to c, with 27% of its kinetic energy on Cd, 26% on In, 25% on Sb and 23% on Te; and the lowest mode of the waves that double the cell, at q = (0, 0, 3/2), is 25 cm⁻¹, moving the atoms mostly perpendicular to c, with 36% of its kinetic energy on Sb, 35% on In, 16% on Cd and 13% on Te. Under 40 cm⁻¹ the fit can be off by tens of cm⁻¹, and can hide a weak instability.", "A separate calculation of its harmonic spectrum, by frozen waves, found no imaginary mode at its own wavevectors."]}, "run_times": {"this_property": ["Drawing of randomly displaced supercells: 1 s on 4 vCPUs (AMD EPYC).", "r²SCAN+rVV10 single point, 149 runs: from 8 s (16 atoms, 2×2×2 k-mesh) to 3.3 min (32 atoms, 2×2×2 k-mesh) on 4 vCPUs, summing to 74 min.", "r²SCAN+rVV10 single point, 5 runs: from 7 s (28 atoms, 2×2×2 k-mesh) to 11 s (20 atoms, 16 k-points) on 16 vCPUs (AMD EPYC), summing to 49 s.", "r²SCAN DFPT permittivity and Born charges with their ground state (4 atoms, 256 k-points, further k-points of its own for the field's response): 3.6 min on 4 vCPUs (Intel Xeon Platinum 8259CL).", "phono3py and FourPhonon, phonon Boltzmann transport with three-phonon scattering and randomly sampled four-phonon processes, after a fit of force constants to given forces (4 atoms, 3,249 three-phonon q-points): 2.3 min on 16 vCPUs (AMD EPYC).", "Together these used 6.0 vCPU-hours."]}}